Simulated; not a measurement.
{"series": "recombinative desorption, as the reaction changes (crystal: Al₀.₂₅Ga₀.₇₅N; face: (0001); cover of the other sites: H; site: two neighbouring top atoms)", "what_changes": "the reaction", "about": "These values are gathered from the members' own records, and the series may have further members that aren't given here. A pair of members is compared in the methods that have both. The methods disagree on it if two put it in opposite orders, each by more than any stated margin, and it's otherwise too close to tell if one is within that margin. Signs are counted likewise. A percentage is null where the mean size is within the margin. Agreement between methods doesn't show that they're right.", "quantities": [{"quantity": "the barrier from the lowest earlier minimum on the surface to the saddle, in eV", "methods_and_checks": ["Plane-wave PAW DFT on slabs in the DFT code, with no zero-point terms. A learned potential proposed the structures, r²SCAN+rVV10 converged them, and any other method is a single point on those. This sort of step missed our check against measurements. Against 6 measured barriers to the desorption of H₂ from Si, Ge and diamond, and of HCl and HBr from Ge, with zero-point terms added and the lowest of our mechanisms for each, r²SCAN+rVV10 was off by 0.33 eV on average (15% of their mean size), and too high in 4. On the same structures the error was 0.34 eV (15%) in HSE06-D3(BJ), 0.43 eV (19%) in rev-vdW-DF2, 0.49 eV (21%) in RPBE. Of 8 differences over 0.3 eV between those cases, r²SCAN+rVV10 had the right sign in 8, and was off by 0.63 eV (39%) on average. Most of the references rest on desorption peaks with an assumed prefactor, and are uncertain by about 15%. The largest misses, on diamond, are each for one mechanism. RPBE has no dispersion term, so can put a state that dispersion binds, as it does a large adsorbed molecule, far too high. The methods' agreement is therefore also counted without it."], "members": [{"member": "CH₃* + H* → CH₄(g), at two neighbouring top atoms (Ga–CH₃ and Ga–H), with one top atom in four uncovered", "r²SCAN+rVV10": 2.5, "HSE06-D3(BJ)": 2.59, "rev-vdW-DF2": 2.29, "RPBE": 2.33, "ωB97M-V": 2.83}, {"member": "H* + H* → H₂(g), at two neighbouring top atoms (Ga–H and Ga–H), with one top atom in four uncovered", "r²SCAN+rVV10": 2.53, "HSE06-D3(BJ)": 2.65, "rev-vdW-DF2": 2.38, "RPBE": 2.32, "ωB97M-V": 2.85}, {"member": "NH₂* + H* → NH₃(g), at two neighbouring top atoms (Ga–NH₂ and Ga–H), with one top atom in four uncovered", "note": "Its own record lists a doubt.", "r²SCAN+rVV10": 1.6, "HSE06-D3(BJ)": 1.67, "rev-vdW-DF2": 1.42, "RPBE": 1.37, "ωB97M-V": 1.88}], "agreement": {"margin": 0.03, "all methods but RPBE": {"on_each_member's_sign": {"agree": 3, "disagree": 0}, "on_each_pair's_order": {"agree": 2, "disagree": 0, "too_close_to_tell": 1}}, "all methods": {"on_each_member's_sign": {"agree": 3, "disagree": 0}, "on_each_pair's_order": {"agree": 2, "disagree": 0, "too_close_to_tell": 1}}, "HSE06-D3(BJ) against r²SCAN+rVV10": {"on_each_member's_sign": {"agree": 3, "disagree": 0}, "on_each_pair's_order": {"agree": 2, "disagree": 0, "too_close_to_tell": 1}, "mean_difference": 0.0933, "mean_absolute_difference_as_percent_of_the_mean_size": 4.2, "mean_absolute_difference_in_changes_between_members_as_percent_of_their_mean_size": 5.4}, "rev-vdW-DF2 against r²SCAN+rVV10": {"on_each_member's_sign": {"agree": 3, "disagree": 0}, "on_each_pair's_order": {"agree": 2, "disagree": 0, "too_close_to_tell": 1}, "mean_difference": -0.18, "mean_absolute_difference_as_percent_of_the_mean_size": 8.1, "mean_absolute_difference_in_changes_between_members_as_percent_of_their_mean_size": 6.5}, "ωB97M-V against r²SCAN+rVV10": {"on_each_member's_sign": {"agree": 3, "disagree": 0}, "on_each_pair's_order": {"agree": 2, "disagree": 0, "too_close_to_tell": 1}, "mean_difference": 0.31, "mean_absolute_difference_as_percent_of_the_mean_size": 14.0, "mean_absolute_difference_in_changes_between_members_as_percent_of_their_mean_size": 5.4}, "RPBE against r²SCAN+rVV10": {"on_each_member's_sign": {"agree": 3, "disagree": 0}, "on_each_pair's_order": {"agree": 2, "disagree": 0, "too_close_to_tell": 1}, "mean_difference": -0.203, "mean_absolute_difference_as_percent_of_the_mean_size": 9.2, "mean_absolute_difference_in_changes_between_members_as_percent_of_their_mean_size": 6.5}}}, {"quantity": "the largest rise on the whole way from the reactants to the products, any desorption included, in eV", "methods_and_checks": ["Plane-wave PAW DFT on slabs in the DFT code, with no zero-point terms. A learned potential proposed the structures, r²SCAN+rVV10 converged them, and any other method is a single point on those. This sort of step missed our check against measurements. Against 6 measured barriers to the desorption of H₂ from Si, Ge and diamond, and of HCl and HBr from Ge, with zero-point terms added and the lowest of our mechanisms for each, r²SCAN+rVV10 was off by 0.33 eV on average (15% of their mean size), and too high in 4. On the same structures the error was 0.34 eV (15%) in HSE06-D3(BJ), 0.43 eV (19%) in rev-vdW-DF2, 0.49 eV (21%) in RPBE. Of 8 differences over 0.3 eV between those cases, r²SCAN+rVV10 had the right sign in 8, and was off by 0.63 eV (39%) on average. Most of the references rest on desorption peaks with an assumed prefactor, and are uncertain by about 15%. The largest misses, on diamond, are each for one mechanism. RPBE has no dispersion term, so can put a state that dispersion binds, as it does a large adsorbed molecule, far too high. The methods' agreement is therefore also counted without it."], "members": [{"member": "CH₃* + H* → CH₄(g), at two neighbouring top atoms (Ga–CH₃ and Ga–H), with one top atom in four uncovered", "r²SCAN+rVV10": 2.5, "HSE06-D3(BJ)": 2.59, "rev-vdW-DF2": 2.29, "RPBE": 2.33, "ωB97M-V": 2.83}, {"member": "H* + H* → H₂(g), at two neighbouring top atoms (Ga–H and Ga–H), with one top atom in four uncovered", "r²SCAN+rVV10": 2.53, "HSE06-D3(BJ)": 2.65, "rev-vdW-DF2": 2.38, "RPBE": 2.32, "ωB97M-V": 2.85}, {"member": "NH₂* + H* → NH₃(g), at two neighbouring top atoms (Ga–NH₂ and Ga–H), with one top atom in four uncovered", "note": "Its own record lists a doubt.", "r²SCAN+rVV10": 2.91, "HSE06-D3(BJ)": 2.99, "rev-vdW-DF2": 2.69, "RPBE": 2.08, "ωB97M-V": 3.15}], "agreement": {"margin": 0.03, "all methods but RPBE": {"on_each_member's_sign": {"agree": 3, "disagree": 0}, "on_each_pair's_order": {"agree": 2, "disagree": 0, "too_close_to_tell": 1}}, "all methods": {"on_each_member's_sign": {"agree": 3, "disagree": 0}, "on_each_pair's_order": {"agree": 0, "disagree": 2, "too_close_to_tell": 1}}, "HSE06-D3(BJ) against r²SCAN+rVV10": {"on_each_member's_sign": {"agree": 3, "disagree": 0}, "on_each_pair's_order": {"agree": 2, "disagree": 0, "too_close_to_tell": 1}, "mean_difference": 0.0967, "mean_absolute_difference_as_percent_of_the_mean_size": 3.7, "mean_absolute_difference_in_changes_between_members_as_percent_of_their_mean_size": 9.8}, "rev-vdW-DF2 against r²SCAN+rVV10": {"on_each_member's_sign": {"agree": 3, "disagree": 0}, "on_each_pair's_order": {"agree": 2, "disagree": 0, "too_close_to_tell": 1}, "mean_difference": -0.193, "mean_absolute_difference_as_percent_of_the_mean_size": 7.3, "mean_absolute_difference_in_changes_between_members_as_percent_of_their_mean_size": 17.1}, "ωB97M-V against r²SCAN+rVV10": {"on_each_member's_sign": {"agree": 3, "disagree": 0}, "on_each_pair's_order": {"agree": 2, "disagree": 0, "too_close_to_tell": 1}, "mean_difference": 0.297, "mean_absolute_difference_as_percent_of_the_mean_size": 11.2, "mean_absolute_difference_in_changes_between_members_as_percent_of_their_mean_size": 22.0}, "RPBE against r²SCAN+rVV10": {"on_each_member's_sign": {"agree": 3, "disagree": 0}, "on_each_pair's_order": {"agree": 0, "disagree": 2, "too_close_to_tell": 1}, "mean_difference": -0.403, "mean_absolute_difference_as_percent_of_the_mean_size": 15.2, "mean_absolute_difference_in_changes_between_members_as_percent_of_their_mean_size": 161.0}}}, {"quantity": "the reaction energy, in eV", "methods_and_checks": ["Plane-wave PAW DFT on slabs in the DFT code, with no zero-point terms. A learned potential proposed the structures, r²SCAN+rVV10 converged them, and any other method is a single point on those. This sort of step missed our check against measurements. Against 6 measured barriers to the desorption of H₂ from Si, Ge and diamond, and of HCl and HBr from Ge, with zero-point terms added and the lowest of our mechanisms for each, r²SCAN+rVV10 was off by 0.33 eV on average (15% of their mean size), and too high in 4. On the same structures the error was 0.34 eV (15%) in HSE06-D3(BJ), 0.43 eV (19%) in rev-vdW-DF2, 0.49 eV (21%) in RPBE. Of 8 differences over 0.3 eV between those cases, r²SCAN+rVV10 had the right sign in 8, and was off by 0.63 eV (39%) on average. Most of the references rest on desorption peaks with an assumed prefactor, and are uncertain by about 15%. The largest misses, on diamond, are each for one mechanism. RPBE has no dispersion term, so can put a state that dispersion binds, as it does a large adsorbed molecule, far too high. The methods' agreement is therefore also counted without it."], "members": [{"member": "CH₃* + H* → CH₄(g), at two neighbouring top atoms (Ga–CH₃ and Ga–H), with one top atom in four uncovered", "r²SCAN+rVV10": 2.12, "HSE06-D3(BJ)": 2.28, "rev-vdW-DF2": 1.96, "RPBE": 1.45, "ωB97M-V": 2.43}, {"member": "H* + H* → H₂(g), at two neighbouring top atoms (Ga–H and Ga–H), with one top atom in four uncovered", "r²SCAN+rVV10": 2.4, "HSE06-D3(BJ)": 2.56, "rev-vdW-DF2": 2.23, "RPBE": 1.98, "ωB97M-V": 2.7}, {"member": "NH₂* + H* → NH₃(g), at two neighbouring top atoms (Ga–NH₂ and Ga–H), with one top atom in four uncovered", "note": "Its own record lists a doubt.", "r²SCAN+rVV10": 2.91, "HSE06-D3(BJ)": 2.99, "rev-vdW-DF2": 2.69, "RPBE": 2.08, "ωB97M-V": 3.15}], "agreement": {"margin": 0.03, "all methods but RPBE": {"on_each_member's_sign": {"agree": 3, "disagree": 0}, "on_each_pair's_order": {"agree": 3, "disagree": 0}}, "all methods": {"on_each_member's_sign": {"agree": 3, "disagree": 0}, "on_each_pair's_order": {"agree": 3, "disagree": 0}}, "HSE06-D3(BJ) against r²SCAN+rVV10": {"on_each_member's_sign": {"agree": 3, "disagree": 0}, "on_each_pair's_order": {"agree": 3, "disagree": 0}, "mean_difference": 0.133, "mean_absolute_difference_as_percent_of_the_mean_size": 5.4, "mean_absolute_difference_in_changes_between_members_as_percent_of_their_mean_size": 10.1}, "rev-vdW-DF2 against r²SCAN+rVV10": {"on_each_member's_sign": {"agree": 3, "disagree": 0}, "on_each_pair's_order": {"agree": 3, "disagree": 0}, "mean_difference": -0.183, "mean_absolute_difference_as_percent_of_the_mean_size": 7.4, "mean_absolute_difference_in_changes_between_members_as_percent_of_their_mean_size": 7.6}, "ωB97M-V against r²SCAN+rVV10": {"on_each_member's_sign": {"agree": 3, "disagree": 0}, "on_each_pair's_order": {"agree": 3, "disagree": 0}, "mean_difference": 0.283, "mean_absolute_difference_as_percent_of_the_mean_size": 11.4, "mean_absolute_difference_in_changes_between_members_as_percent_of_their_mean_size": 8.9}, "RPBE against r²SCAN+rVV10": {"on_each_member's_sign": {"agree": 3, "disagree": 0}, "on_each_pair's_order": {"agree": 3, "disagree": 0}, "mean_difference": -0.64, "mean_absolute_difference_as_percent_of_the_mean_size": 25.8, "mean_absolute_difference_in_changes_between_members_as_percent_of_their_mean_size": 51.9}}}]}